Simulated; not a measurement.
{"subject": "Zn₂SnO₄ with Ti on 6.25% of the Zn sites (1.5×10²¹ cm⁻³)", "series": ["Dopants on 6.25% of the Zn sites of Zn₂SnO₄ (1.5×10²¹ cm⁻³)", "Ti on Zn in Zn₂SnO₄"], "host": {"name": "Zn₂SnO₄", "space_group": "P4_122", "conventional_vectors_ang": {"a": [6.133, 0.0, 0.0], "b": [0.0, 6.133, 0.0], "c": [0.0, 0.0, 8.615]}, "about": "Its lattice was relaxed beforehand in our DFT code, with r²SCAN. It's an inverse spinel with its octahedral Zn and Sn ordered.", "conduction_edge_at": "Γ", "valence_edge_at": "0.56 of the way from Γ to Z"}, "cell": {"about": "One neutral dopant in a periodic cell with the undoped lattice, so the dopants form an ordered array, all of them substitutional, with no pairs, clusters or compensating defects. It doesn't show whether so much can be dissolved, or how much of it would be active in a real sample. In particular, one neutral dopant can't form a negative DX centre by taking another's electron.", "formula": "Zn15Sn8O32Ti", "nearest_dopants_apart_ang": 8.7, "vectors_ang": [[6.133, 6.133, 0.0], [-6.133, 6.133, 0.0], [0.0, 6.133, 8.615]]}, "structure": {"method": "r²SCAN in VASP 6.6.1 (our patched build), on a k-mesh of 3×3×3, through Γ, with our own optimiser. PBEsol first relaxed 12 starts with no symmetry in a cell of 56 atoms: the dopant on each of the 2 distinct sites, and on the best one or two, with its neighbours moved out or in, with a bond broken in either of two ways, and shaken. r²SCAN then relaxed the lowest few there, each with the symmetry that it nearly had, and the best once more with no symmetry and a bond stretched. That search was repeated in a cell of 28 atoms, where free electrons cost more, and its best form, if new, was tried too. A form with less symmetry is taken only if it's lower by about 0.03 eV. In r²SCAN, a dopant whose valence differs from the replaced atom's began with a moment, and unless one is given lost it, or was lower without it. A hybrid's own relaxation, which wasn't run, might trap a carrier that this leaves free.", "known_error": "The search can miss a lower form for a dopant with two or more spare electrons. ", "site": "Zn 4a, beside 6 O", "point_group": "2", "keeps_the_site's_symmetry": true, "dopant's_move_ang": 0.03, "bonds_ang": ["O 2.022", "O 2.022", "O 2.026", "O 2.026", "O 2.142", "O 2.142"], "moment_bohr_magnetons": 0.98, "the_replaced_atom's_bonds_ang": ["O 2.049", "O 2.049", "O 2.109", "O 2.109", "O 2.211", "O 2.211"], "atoms_near_the_dopant_ang": ["Ti 0.000 0.000 0.000", "O -1.529 -1.323 0.006", "O 1.529 -1.323 -0.006", "O 0.026 0.162 -2.019", "O -0.026 0.162 2.019", "O 1.549 1.477 -0.074", "O -1.549 1.477 0.074", "Zn -1.413 -1.417 2.175", "Zn 1.412 -1.417 -2.174", "Sn -1.454 1.668 2.169", "Sn 1.454 1.668 -2.169", "Sn 3.103 0.009 -0.001", "Sn -3.103 0.009 0.001", "Zn -1.545 -2.985 -1.092", "Zn 1.545 -2.985 1.092", "O -2.904 0.143 2.072", "O 2.904 0.143 -2.072", "Zn 1.584 0.148 3.237", "Zn -1.584 0.148 -3.237", "Zn -1.552 3.155 -1.090", "Zn 1.552 3.155 1.090", "O -0.072 -2.953 2.206", "O 0.072 -2.953 -2.205", "O 3.218 0.160 2.072", "O -3.218 0.160 -2.072", "O -0.062 3.145 2.213", "O 0.062 3.145 -2.213"], "other_forms": [{"energy_over_it_eV": 0.7, "site": "Zn 4c, beside 4 O", "point_group": "2", "keeps_the_site's_symmetry": true, "dopant's_move_ang": 0.08, "bonds_ang": ["O 1.897", "O 1.897", "O 2.011", "O 2.011"], "moment_bohr_magnetons": 1.01}]}, "lattice_strain": {"method": "r²SCAN in VASP 6.6.1 (our patched build): the doped cell's stress, less the undoped cell's and corrected for the plane waves' cutoff and the forces left on its atoms, over the host's stiffness. This is the strain that would free the cell, to first order, averaged over the dopant's orientations. It includes the free carriers' own effect. The bands below are at the undoped lattice, and the gap's further change is the undoped host's under this strain, in r²SCAN.", "known_error": "Against measured lattices, for 17 dopants in Si, Ge, diamond, GaAs, GaSb and two oxides, the median error in the strain over the dopants' density was 0.25 Å³, or 9%, with every sign right, which passed our check. In those oxides, Nb's in SrTiO₃ was 1% too large, and Sn's in In₂O₃ 37% too small. It has no layered host.", "mean_linear_strain_percent": 0.34, "by_axis_percent": {"across c": 0.397, "along c": 0.225}, "linear_strain_over_the_dopants'_density_ang3": 2.2, "gap's_further_change_eV": -0.039}, "bands": {"method": "Each method is a self-consistent run in VASP 6.6.1 (our patched build) on the structure above, with a Gaussian smearing of 0.08 eV and no spin–orbit coupling. Our own script unfolds its orbitals by projecting them on the host's Bloch states. A doped cell's band edge is where most of the weight of the host's edge state has gone, so the dopant's own states may lie in the gap beyond it. Where the dopant splits degenerate states, an edge or valley is the mean of those that fold onto one k-point of the cell. Changes are from the same cell with no dopant, and an edge's own shift is against the mean potential at the cores of the host's atoms beyond the dopant's neighbours. A share on an atom is that of the weight within all the atoms' spheres. Carriers count as free where over half of their orbital (or 35%, if that gives a whole number of them) lies on the host's few states nearest the edge, or nearly all on its nearest dozen, and the edge itself holds some. Two filled orbitals that share one such state evenly count as one. The plane waves reach 430 eV, with the PAW files O_GW, Sn_d, Ti_sv and Zn_GW. The undoped host's Fermi surface for that many carriers comes from fine k-meshes of its primitive cell, in the same method, at 0 K, and gives the rigid bands' values. The unfolded band's shift and slope at one pair of k-points then give the values with the dopant, and those with the same carriers in a uniform background in its place. Those points lie away from the array's Bragg planes, on HSE06's surface for the nearest of 0.5, 1, 2 or 3 carriers in the cell. An ordered array also slows an orbital just by mixing in the host's states that it folds nearby, as a random alloy wouldn't. So the slope is divided by that which the same mixture of up to 14 of the nearest would have in the rigid bands. The Fermi level and the edges keep the array's repulsion between those states, except among nearly level ones, whose mean is taken. The optical mass is ne²/ε₀ωp², with ωp unscreened, so a measured plasma edge lies lower by about √ε∞. It has no enhancement by phonons. None of these functionals has the carriers' dynamical screening, which narrows a real doped crystal's gap, and only the hybrid has part of their exchange. The absorption edge is the lowest vertical transition that the carriers don't block, whether or not it's allowed, with no excitons or band tails. The band that holds no carriers is taken to shift as its edge does. The array folds host states near the conduction edge onto each other, and the dopant's self-consistent potential mixes them. The scattering potential is the root-mean-square matrix element between those that first become nearly level, about 1.69 eV from the edge and 0.81 Å⁻¹ apart, times the cell's volume. Where a second band is nearly level at the same wavevector, the mean includes the element with it too, which may be zero by symmetry. In the Born approximation the rate of scattering between them goes as its square. It isn't a mobility, and says nothing of scattering between other states. It's left out where the dopant mixes them strongly with further levels. Levels are from the doped cell's valence edge, and their ranges are over the k-points that were run. The dopant's own are the states with over a quarter of their weight on it, within the energies that were looked at.", "known_error": "The masses missed our check against measured plasma energies: for 10 pairs of host and dopant, HSE06's median error was 32%, and the meta-GGAs' 19 to 34%. In HSE06, Mo in In₂O₃ got no mass, and counts as a miss. P in Ge was within 1%, Sn in In₂O₃ about 10% too light, C in GaAs 45% too heavy, and Nb in SrTiO₃ 65% too light. Two labs' masses for Al in ZnO themselves differ by a factor of 1.8. The rise of the absorption edge, or of the Fermi level over the valence edge, missed our check: for 10 donors in oxides and GaN, HSE06's was always above the measured one, by a median of 0.24 eV, or 82%, and the meta-GGAs' by 0.23 to 0.29 eV. It had the right order in 39 of the 41 pairs of one lab's samples that differ by over 0.05 eV. The gap's narrowing by carriers missed our check: for Si in β-Ga₂O₃ and Zn in GaAs, HSE06 gave only about 12% of that inferred from measurements, and the meta-GGAs about 5%. Which of a dopant's carriers are bound, and its own levels, weren't checked against measurements, and one dopant in a cell can't be a mixture of charge states. Mo on 6.25% of In₂O₃'s In sites has no free electrons here in HSE06, though measured Mo-doped films have 2 to 5×10²⁰ cm⁻³. In our tests on F in ZnO and Al in Si, a cutoff of 620 eV with finer grids moved the meta-GGAs' change of gap, Fermi level and mass by at most 1%. For Al in 54 atoms of Si, a finer k-mesh moved HSE06's by 3%, 1% and under 1%. The array's shape matters. For 147 dopants in two shapes of cell, scaled to one concentration, r²SCAN's change of gap differed by a median of 0.012 eV (28% of it), and for one in ten by over 0.04 eV, or more than its own size. Between two shapes of cell, for 120 donors and acceptors in r²SCAN, the dopant's effect on the Fermi level differed by a median of 0.006 eV (2% of its depth), and for one in ten by over 0.04 eV (9%). Its effect on the mass differed by under 4% of the mass for nine in ten. ", "HSE06, a screened hybrid": {"k_mesh": "2×2×2, shifted off Γ", "spin": "It was started with a moment, and the array's moments are all parallel. An edge's level is the two spins' mean.", "outcome": "Each dopant gives 1 free electron to the host's conduction band, or 1.5×10²¹ cm⁻³.", "moment_bohr_magnetons": {"cell": 1.01, "in_the_dopant's_sphere": 0.88, "in_its_neighbours'": -0.02}, "undoped_gap_eV": 3.226, "gap_change_eV": -0.057, "conduction_edge": {"shift_eV": -0.147, "weight_kept_percent": 97, "on_the_dopant_percent": 1.6, "minority_spin_over_majority_eV": -0.002}, "valence_edge": {"shift_eV": -0.09, "weight_kept_percent": 86, "on_the_dopant_percent": 0.2, "split_in_the_majority_spin_between": [{"shift_eV": -0.42, "weight_percent": 10}, {"shift_eV": -0.073, "weight_percent": 47}, {"shift_eV": 0.02, "weight_percent": 26}], "minority_spin_over_majority_eV": 0.001}, "free_electrons": {"with_the_dopant": {"fermi_level_above_the_conduction_edge_eV": 1.388, "fermi_level_above_the_valence_edge_eV": 4.557, "absorption_edge's_rise_eV": 1.329, "optical_mass_in_electron_masses": 0.453, "unscreened_plasma_energy_eV": 2.17}, "undoped_in_a_uniform_background": {"gap_change_eV": -0.165, "fermi_level_above_the_conduction_edge_eV": 1.439, "absorption_edge's_rise_eV": 1.273, "optical_mass_in_electron_masses": 0.436, "unscreened_plasma_energy_eV": 2.21}, "undoped_with_rigid_bands": {"fermi_level_above_the_conduction_edge_eV": 1.385, "absorption_edge's_rise_eV": 1.383, "optical_mass_in_electron_masses": 0.45, "optical_mass_by_axis": {"across c": 0.456, "along c": 0.439}, "unscreened_plasma_energy_eV": 2.17, "states_at_the_fermi_level_per_eV_cm3": 2.2e+21}}, "band_at_the_fermi_surface": {"slope_over_the_undoped_band's": 1.0, "with_only_the_seven_nearest_put_down_to_the_array": 0.99, "with_the_array's_own_slowing": 0.99, "weight_kept_percent": 98, "on_the_dopant_percent": 1.2, "mostly_in_its_shell": "d", "on_the_replaced_atom_when_undoped_percent": 1.1}, "scattering_potential_for_electrons_eV_ang3": 13.0, "impurity_bands_in_the_gap": [{"spin": "majority", "mean_eV": 2.53, "range_eV": [2.51, 2.54], "filled_percent": 100, "on_the_dopant_percent": 86, "on_its_neighbours_percent": 7, "can_hold_electrons": 1}], "dopant's_own_levels": [{"shell": "d", "lies": "in the gap", "spin": "majority", "mean_eV": 2.53, "range_eV": [2.51, 2.54], "filled_percent": 100, "on_the_dopant_percent": 86}, {"shell": "d", "lies": "in the conduction band", "spin": "majority", "mean_eV": 5.76, "range_eV": [5.39, 6.05], "filled_percent": 0, "on_the_dopant_percent": 64}, {"shell": "d", "lies": "in the conduction band", "spin": "minority", "mean_eV": 6.26, "range_eV": [6.15, 6.45], "filled_percent": 0, "on_the_dopant_percent": 71}], "energies_looked_at_eV": [-1.1, 6.7], "notes": ["The dopant's effect on the Fermi level's depth is uncertain, as another method's note shows."]}, "r²SCAN, a meta-GGA": {"k_mesh": "4×4×4, shifted off Γ", "spin": "It was started with a moment, and the array's moments are all parallel. An edge's level is the two spins' mean.", "outcome": "Each dopant gives 1 free electron to the host's conduction band, or 1.5×10²¹ cm⁻³.", "moment_bohr_magnetons": {"cell": 1.0, "in_the_dopant's_sphere": 0.86, "in_its_neighbours'": -0.03}, "undoped_gap_eV": 2.006, "gap_change_eV": 0.086, "conduction_edge": {"shift_eV": -0.007, "weight_kept_percent": 97, "on_the_dopant_percent": 1.0, "minority_spin_over_majority_eV": 0.014}, "valence_edge": {"shift_eV": -0.093, "weight_kept_percent": 87, "on_the_dopant_percent": 0.2, "split_in_the_majority_spin_between": [{"shift_eV": -0.416, "weight_percent": 11}, {"shift_eV": -0.082, "weight_percent": 45}, {"shift_eV": 0.016, "weight_percent": 29}], "minority_spin_over_majority_eV": 0.001}, "free_electrons": {"with_the_dopant": {"fermi_level_above_the_conduction_edge_eV": 1.351, "fermi_level_above_the_valence_edge_eV": 3.443, "absorption_edge's_rise_eV": 1.43, "optical_mass_in_electron_masses": 0.497, "unscreened_plasma_energy_eV": 2.07}, "undoped_in_a_uniform_background": {"gap_change_eV": -0.021, "fermi_level_above_the_conduction_edge_eV": 1.388, "absorption_edge's_rise_eV": 1.361, "optical_mass_in_electron_masses": 0.465, "unscreened_plasma_energy_eV": 2.14}, "undoped_with_rigid_bands": {"fermi_level_above_the_conduction_edge_eV": 1.38, "absorption_edge's_rise_eV": 1.374, "optical_mass_in_electron_masses": 0.467, "optical_mass_by_axis": {"across c": 0.473, "along c": 0.455}, "unscreened_plasma_energy_eV": 2.13, "states_at_the_fermi_level_per_eV_cm3": 2.2e+21}, "rigid_bands'_change_with_spin_orbit_coupling": {"fermi_level's_depth_eV": 0.0, "optical_mass_percent": 0}}, "band_at_the_fermi_surface": {"slope_over_the_undoped_band's": 0.94, "with_only_the_seven_nearest_put_down_to_the_array": 0.94, "with_the_array's_own_slowing": 0.94, "weight_kept_percent": 94, "on_the_dopant_percent": 5.0, "mostly_in_its_shell": "d", "on_the_replaced_atom_when_undoped_percent": 1.1}, "scattering_potential_for_electrons_eV_ang3": 13.0, "dopant's_own_levels": [{"shell": "d", "lies": "in the conduction band", "spin": "majority", "mean_eV": 2.89, "range_eV": [2.8, 3.05], "filled_percent": 100, "on_the_dopant_percent": 77}, {"shell": "d", "lies": "in the conduction band", "spin": "majority", "mean_eV": 4.01, "range_eV": [3.84, 4.14], "filled_percent": 0, "on_the_dopant_percent": 79}, {"shell": "d", "lies": "in the conduction band", "spin": "minority", "mean_eV": 5.13, "range_eV": [4.23, 7.51], "filled_percent": 0, "on_the_dopant_percent": 57}], "energies_looked_at_eV": [-1.1, 5.6], "notes": ["The dopant's effect on the Fermi level's depth is uncertain, as another method's note shows."]}, "TASK, a meta-GGA made for band gaps": {"k_mesh": "4×4×4, shifted off Γ", "spin": "It was started with a moment, and the array's moments are all parallel. An edge's level is the two spins' mean.", "outcome": "Each dopant gives 1 free electron to the host's conduction band, or 1.5×10²¹ cm⁻³.", "moment_bohr_magnetons": {"cell": 1.14, "in_the_dopant's_sphere": 0.99, "in_its_neighbours'": -0.1}, "undoped_gap_eV": 2.892, "gap_change_eV": 0.047, "conduction_edge": {"shift_eV": -0.051, "weight_kept_percent": 95, "on_the_dopant_percent": 1.9, "minority_spin_over_majority_eV": 0.041}, "valence_edge": {"shift_eV": -0.097, "weight_kept_percent": 87, "on_the_dopant_percent": 0.2, "split_in_the_majority_spin_between": [{"shift_eV": -0.422, "weight_percent": 11}, {"shift_eV": -0.085, "weight_percent": 43}, {"shift_eV": 0.005, "weight_percent": 31}], "minority_spin_over_majority_eV": 0.002}, "free_electrons": {"with_the_dopant": {"fermi_level_above_the_conduction_edge_eV": 1.252, "fermi_level_above_the_valence_edge_eV": 4.191, "absorption_edge's_rise_eV": 1.29, "optical_mass_in_electron_masses": 0.556, "unscreened_plasma_energy_eV": 1.96}, "undoped_in_a_uniform_background": {"gap_change_eV": -0.055, "fermi_level_above_the_conduction_edge_eV": 1.301, "absorption_edge's_rise_eV": 1.237, "optical_mass_in_electron_masses": 0.477, "unscreened_plasma_energy_eV": 2.11}, "undoped_with_rigid_bands": {"fermi_level_above_the_conduction_edge_eV": 1.286, "absorption_edge's_rise_eV": 1.278, "optical_mass_in_electron_masses": 0.483, "optical_mass_by_axis": {"across c": 0.489, "along c": 0.472}, "unscreened_plasma_energy_eV": 2.1, "states_at_the_fermi_level_per_eV_cm3": 2.3e+21}}, "band_at_the_fermi_surface": {"slope_over_the_undoped_band's": 0.87, "with_only_the_seven_nearest_put_down_to_the_array": 0.87, "with_the_array's_own_slowing": 0.85, "weight_kept_percent": 75, "on_the_dopant_percent": 15.0, "mostly_in_its_shell": "d", "on_the_replaced_atom_when_undoped_percent": 0.9}, "dopant's_own_levels": [{"shell": "d", "lies": "in the conduction band", "spin": "majority", "mean_eV": 3.37, "range_eV": [3.28, 3.45], "filled_percent": 100, "on_the_dopant_percent": 84}, {"shell": "d", "lies": "in the conduction band", "spin": "majority", "mean_eV": 4.3, "range_eV": [4.19, 4.34], "filled_percent": 20, "on_the_dopant_percent": 75}, {"shell": "d", "lies": "in the conduction band", "spin": "majority", "mean_eV": 4.48, "range_eV": [4.34, 4.74], "filled_percent": 1, "on_the_dopant_percent": 81}, {"shell": "d", "lies": "in the conduction band", "spin": "minority", "mean_eV": 6.21, "range_eV": [5.29, 8.32], "filled_percent": 0, "on_the_dopant_percent": 52}], "energies_looked_at_eV": [-1.1, 6.4], "notes": ["The dopant's effect on the Fermi level's depth is uncertain. Against the uniform background it's -0.05 eV by the sampled k-points, but -0.09 eV by the two cells' own k-meshes, of a depth of 1.25 eV.", "The mass with the dopant is rough, and may change much with the cell, since the band keeps only 53% of its weight at the sampled k-points."]}, "LAK, a meta-GGA made for gaps and bonding": {"k_mesh": "4×4×4, shifted off Γ", "spin": "It was started with a moment, and the array's moments are all parallel. An edge's level is the two spins' mean.", "outcome": "Each dopant gives 1 free electron to the host's conduction band, or 1.5×10²¹ cm⁻³.", "moment_bohr_magnetons": {"cell": 1.01, "in_the_dopant's_sphere": 0.88, "in_its_neighbours'": -0.03}, "undoped_gap_eV": 2.263, "gap_change_eV": 0.092, "conduction_edge": {"shift_eV": 0.0, "weight_kept_percent": 97, "on_the_dopant_percent": 1.3, "minority_spin_over_majority_eV": 0.016}, "valence_edge": {"shift_eV": -0.092, "weight_kept_percent": 87, "on_the_dopant_percent": 0.2, "split_in_the_majority_spin_between": [{"shift_eV": -0.412, "weight_percent": 11}, {"shift_eV": -0.081, "weight_percent": 44}, {"shift_eV": 0.018, "weight_percent": 30}], "minority_spin_over_majority_eV": 0.001}, "free_electrons": {"with_the_dopant": {"fermi_level_above_the_conduction_edge_eV": 1.327, "fermi_level_above_the_valence_edge_eV": 3.682, "absorption_edge's_rise_eV": 1.412, "optical_mass_in_electron_masses": 0.487, "unscreened_plasma_energy_eV": 2.09}, "undoped_in_a_uniform_background": {"gap_change_eV": -0.008, "fermi_level_above_the_conduction_edge_eV": 1.366, "absorption_edge's_rise_eV": 1.351, "optical_mass_in_electron_masses": 0.461, "unscreened_plasma_energy_eV": 2.15}, "undoped_with_rigid_bands": {"fermi_level_above_the_conduction_edge_eV": 1.361, "absorption_edge's_rise_eV": 1.355, "optical_mass_in_electron_masses": 0.463, "optical_mass_by_axis": {"across c": 0.469, "along c": 0.45}, "unscreened_plasma_energy_eV": 2.14, "states_at_the_fermi_level_per_eV_cm3": 2.2e+21}}, "band_at_the_fermi_surface": {"slope_over_the_undoped_band's": 0.95, "with_only_the_seven_nearest_put_down_to_the_array": 0.95, "with_the_array's_own_slowing": 0.95, "weight_kept_percent": 95, "on_the_dopant_percent": 3.4, "mostly_in_its_shell": "d", "on_the_replaced_atom_when_undoped_percent": 1.1}, "scattering_potential_for_electrons_eV_ang3": 13.0, "dopant's_own_levels": [{"shell": "d", "lies": "in the conduction band", "spin": "majority", "mean_eV": 2.9, "range_eV": [2.87, 2.94], "filled_percent": 100, "on_the_dopant_percent": 85}, {"shell": "d", "lies": "in the conduction band", "spin": "majority", "mean_eV": 4.2, "range_eV": [4.05, 4.35], "filled_percent": 0, "on_the_dopant_percent": 79}, {"shell": "d", "lies": "in the conduction band", "spin": "minority", "mean_eV": 5.04, "range_eV": [4.49, 5.84], "filled_percent": 0, "on_the_dopant_percent": 65}], "energies_looked_at_eV": [-1.1, 5.9], "notes": ["The dopant's effect on the Fermi level's depth is uncertain, as another method's note shows."]}, "agreement": "The methods agree on the number of free carriers. At the undoped lattice the gap narrows in HSE06, and widens in r²SCAN, TASK and LAK. Against the rigid bands', the optical mass changes by no more than 8% in HSE06, r²SCAN and LAK, and rises in TASK. That difference may be due to the correction for the array, rather than to the functionals."}, "run_times": ["PBEsol relaxation of a doped cell in VASP, 24 runs (28 to 56 atoms): 100 to 1,913 s each on 8 vCPUs (AMD EPYC, Intel Xeon).", "r²SCAN relaxation of a doped cell in VASP, 7 runs (28 to 56 atoms): 1,209 to 3,821 s each on 32 vCPUs (AMD EPYC, Intel Xeon).", "r²SCAN relaxation of a doped cell in VASP, 3 runs (28 atoms): 1,034 to 1,325 s each on 16 vCPUs (AMD EPYC, Intel Xeon).", "r²SCAN stress of the doped cell in VASP (56 atoms): 1,659 s on 32 vCPUs (Intel Xeon).", "r²SCAN stress of the undoped cell in VASP (56 atoms): 788 s on 32 vCPUs (AMD EPYC).", "r²SCAN bands of the doped cell in VASP (56 atoms): 1,563 s on 32 vCPUs (Intel Xeon).", "r²SCAN bands of the undoped cell in VASP (56 atoms): 653 s on 32 vCPUs (AMD EPYC).", "r²SCAN bands of the undoped cell with carriers in a uniform background in VASP (56 atoms): 586 s on 32 vCPUs (Intel Xeon).", "TASK bands of the doped cell in VASP (56 atoms): 1,852 s on 32 vCPUs (AMD EPYC).", "TASK bands of the undoped cell in VASP (56 atoms): 487 s on 32 vCPUs (AMD EPYC).", "TASK bands of the undoped cell with carriers in a uniform background in VASP (56 atoms): 807 s on 32 vCPUs (Intel Xeon).", "LAK bands of the doped cell in VASP (56 atoms): 1,685 s on 32 vCPUs (Intel Xeon).", "LAK bands of the undoped cell in VASP (56 atoms): 460 s on 32 vCPUs (AMD EPYC).", "LAK bands of the undoped cell with carriers in a uniform background in VASP (56 atoms): 578 s on 32 vCPUs (Intel Xeon).", "HSE06 bands of the doped cell in VASP (56 atoms): 7,300 s on 32 vCPUs (AMD EPYC).", "HSE06 bands of the undoped cell in VASP (56 atoms): 4,533 s on 32 vCPUs (AMD EPYC).", "HSE06 bands of the undoped cell with carriers in a uniform background in VASP (56 atoms): 3,535 s on 32 vCPUs (Intel Xeon)."]}